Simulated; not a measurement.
{"formula": "InZr3S6", "space_group": "P2_1/m", "property": "orbital make-up of the electronic states", "method": {"name": "r²SCAN, with Löwdin's projections of the states", "program": "our DFT code", "known_error": "In our tests on 61 crystals, our DFT code and VASP agreed within 0.05 eV on a centre and 1 point on a share nine times in ten, but another choice of orbitals often changes a share by 10 to 60% of itself, and typically moves a centre by 0.1 eV, or by 0.3 for an early metal's d and 0.7 for a metal's p."}, "notes": ["Our DFT code projects the states on free atoms' orbitals, made orthogonal by Löwdin's method, and our own script averages over energy, so counts and shares are approximate.", "A shell's centre is the mean energy of the middle 80% of its filled states, over all its element's atoms, and its marks are the means around their 10% and 90% points. Its count includes its share of the bonds, so a formally empty shell has one too.", "Energies are from the Fermi level, and states are counted down to −17 eV. A shell may have gaps between its marks, so its centre is a mean and needn't be a level. Weight in a distant band can pull a mark far out, and the centre too.", "Densities of states are of both spins, and are converged to about 5%, except beside narrow peaks and in dips. Those at the Fermi level are averaged over about 0.1 eV, so beside a steep edge they take in its tail.", "The rest of the states lies in shells that aren't named, such as most elements' outer s, or in no orbital, as between the atoms. Most metals' empty p shells aren't projected on, so their neighbours' counts and shares take in part of that weight.", "These states are calculated without spin–orbit coupling, which would split In 5p."], "caution": "The crystal's structure or ground state is in some doubt; see the notes after the results.", "structure": {"cell": {"a": 11.083, "b": 3.692, "c": 11.107, "beta": 107.79}, "sites": [["In", "2e", 0.0513, 0.25, 0.1844], ["Zr", "2e", 0.1475, 0.25, 0.5867], ["Zr", "2e", 0.4586, 0.25, 0.3478], ["Zr", "2e", 0.6699, 0.25, 0.9925], ["S", "2e", 0.1693, 0.25, 0.9813], ["S", "2e", 0.3739, 0.25, 0.543], ["S", "2e", 0.4991, 0.25, 0.123], ["S", "2e", 0.6952, 0.25, 0.7561], ["S", "2e", 0.7986, 0.25, 0.2507], ["S", "2e", 0.9172, 0.25, 0.5857]], "relaxed_in": "r²SCAN", "starting_structure": "a calculated one from the Alexandria database"}, "values": {"filled_shells": {"In 5s": {"electrons_per_atom": 1.8, "centre_eV": -3.65, "lower_mark_eV": -6.9, "upper_mark_eV": -1.3}, "In 5p": {"electrons_per_atom": 1.0, "centre_eV": null, "lower_mark_eV": null, "upper_mark_eV": -2.8}, "Zr 4d": {"electrons_per_atom": 2.7, "centre_eV": null, "lower_mark_eV": null, "upper_mark_eV": -1.0}, "S 3p": {"electrons_per_atom": 4.6, "centre_eV": -4.15, "lower_mark_eV": -5.9, "upper_mark_eV": -2.4}}, "states_at_the_fermi_level_per_eV_per_atom": 0.4, "mean_states_per_eV_per_atom_in_ranges_from_the_fermi_level": {"−1.5 to 0 eV": 0.16, "−0.3 to 0 eV": 0.29, "0 to 0.3 eV": 0.58, "0 to 1.5 eV": 0.65}, "shares_at_the_fermi_level_percent": {"Zr 4d": 78, "S 3p": 13, "In 5p": 1, "In 5s": 1, "the rest": 7}, "states_at_the_fermi_level_per_eV_per_atom_of_its_element": {"In 5s": 0.039, "In 5p": 0.057, "Zr 4d": 1.05, "S 3p": 0.086}}, "ground_state": {"method": "r²SCAN", "program": "our DFT code", "energy_above_hull_meV_per_atom": 76, "magnetic_order": "antiferromagnetic", "kind_of_order_is_decided_in_this_method": false}, "notes_on_the_results": {"notes": ["Part of In 5p lies far down, among the s bands, which pull its lower mark down to −14.1 eV, and can pull its centre too, which comes out at −6.82 eV, so neither is given as a value.", "Part of Zr 4d lies far down, among the s bands, which pull its lower mark down to −10.9 eV, and can pull its centre too, which comes out at −4.49 eV, so neither is given as a value.", "Within 1.5 eV of the Fermi level the density of states, per eV and atom and averaged over about 0.1 eV, is highest (0.81) at +1.30 eV. Unaveraged, it is under 0.002, as in a gap or a very light band, from about −0.87 to −0.42 eV.", "The remaining notes are on the crystal's structure and ground state.", "The magnetic order is undecided, since the lowest states are too close to rank with confidence. DFT often gives a metal weak moments that the real one lacks, so this one's may not be real."]}, "run_times": {"this_property": ["Our DFT code, r²SCAN single point with density of states, with its SCF unconverged (40 atoms, 120 k-points, 432-point k-mesh for the density of states, spin-polarised): 40 min on 16 vCPUs (Intel Xeon).", "Our DFT code, r²SCAN single point with density of states (40 atoms, 120 k-points, 432-point k-mesh for the density of states, spin-polarised): 12 min on 32 vCPUs (AMD EPYC).", "Together these used 17 vCPU-hours."]}}